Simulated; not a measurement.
{"material": "A free film of monoclinic (P2₁/c) HfO2 with (111) faces, 5 layers of cations thick, at its crystal's own lattice, with 1 × (O added as a peroxide) on each face of the cell", "series": ["A free film of monoclinic (P2₁/c) HfO2 with (111) faces, 5 layers of cations thick, at its crystal's own lattice, with both faces ended alike. What changes is the ending.", "A free film of HfO2 with faces that come from the fluorite cube's {111}, 5 layers of cations thick, at its crystal's own lattice, with 1 × (O added as a peroxide) on each face of the cell. What changes is the phase and its face.", "A free film of a compound in the phase monoclinic (P2₁/c) with (111) faces, 5 layers of cations thick, at its crystal's own lattice, with 1 × (O added as a peroxide) on each face of the cell. What changes is the compound.", "A free film of monoclinic (P2₁/c) HfO2 with (111) faces, 5 layers of cations thick, at its crystal's own lattice, with n × (O added as a peroxide) on each face of the cell. What changes is the number n."], "method": "Plane-wave PAW DFT in VASP 6.6.1, with static nuclei and a 600 eV cutoff, on a neutral periodic film of Hf20O42 with 14 Å of vacuum and a dipole correction. It was cut from the crystal's r²SCAN+rVV10 structure (indexed on a cell of 5.087, 5.183 and 5.249 Å at 90.0°, 99.3° and 90.0°), with a face of 7.262 × 7.377 Å at 114.9°. Energies are on a 1×2 k-mesh that is shifted off Γ. Levels are on a 2×2 one with Γ, which can miss a band's edge, and so are HSE06's energies, as differences from r²SCAN+rVV10's. One-shot HSE06 is HSE06's energy and levels on r²SCAN+rVV10's orbitals, without self-consistency. There is no vibrational energy, substrate or electrode. The learned potential PET-MAD, with an electrostatic term of ours, relaxed 369 arrangements of a face on 1 cut of the crystal, with the inside held, and then 48 whole films. With its steps, r²SCAN+rVV10 relaxed 4 structures, and this is the lowest that keeps the phase. The others ended +0.16, +0.19 and +0.24 eV from it. No larger cell was searched, and no other phase unless the film fell into it. Every atom was free, with no symmetry. The other functionals' values are single points on that structure and on its crystal's. By our own marks, a film keeps its phase if at most a twentieth of its middle layers' bonds break, as few are new, and as vectors they lie within 0.42 Å of the crystal's on average. A bond that moves by over 1.2 Å counts as broken.", "known_errors": ["We have no measured energy for this sort of ending.", "The crystals' ionisation energies in HSE06, one-shot or self-consistent, against 9 from photoemission on oxides and GaN: 7% off on average (our mark is 10%), and 3 are too large in size; the changes between them are 71% off (mark 50%), and 24 of 27 go the right way. This missed our marks.", "A search with twice the effort, from another seed, found a lower form, by over 0.02 J/m², in 3 of 34 films with an ending or moved ions that keep their phase. The largest gain was 0.09 J/m², or 8% of their mean surface energy.", "The records give the forms so found, but a film with no such start may have missed as much.", "In PBEsol, Quantum ESPRESSO's energies for each area differ from VASP's by 1.1% on average, in 82 of our bare films.", "On average over the 348 of our bare HfO2 films that had both, one-shot HSE06 differs from self-consistent HSE06 by 0.3% in the energy for each area, +0.05 eV (+0.6%) in the ionisation energy and +0.13 eV (+2.5%) in the gap.", "Another code, our DFT code, with its own PAW files, puts the polar, antipolar and tetragonal crystals' r²SCAN+rVV10 energies over the monoclinic's within 2.1 meV per cation of VASP's, and within 3.5%."], "thickness_at_the_crystal's_density_nm": 1.41, "r²SCAN+rVV10_phase": "Of the 56 bonds that its middle has as cut, it has broken 0, and it has made 0 new. As vectors they lie 0.06 Å from the crystal's. The coordination there is 6.7. So it keeps its phase.", "energies": {"about": "The film's energy over that of its crystal and the gases, for the area of its two faces, so it's their mean. The cell takes up 1 O2, as free molecules at 0 K.", "surface_energy_J_per_m2": {"r²SCAN+rVV10": 1.806, "r²SCAN": 1.601, "PBEsol": 1.47, "LDA": 1.608, "one-shot HSE06": 1.519, "spread_as_percent_of_the_main_value": 19}, "the_compound's_usual_phase": "monoclinic (P2₁/c)", "the_film's_energy_over_that_phase's_crystal_and_the_gases_meV_per_cation": {"r²SCAN+rVV10": 547.7, "r²SCAN": 485.5, "PBEsol": 446.0, "LDA": 487.6, "one-shot HSE06": 460.7}, "coverage": "2.06 × (O added as a peroxide) per nm²", "energy_of_the_change_from_the_bare_film_eV": {"for": "each (O added as a peroxide)", "r²SCAN+rVV10": 0.23, "r²SCAN": 0.345, "PBEsol": 0.21, "LDA": -0.11, "one-shot HSE06": 0.51, "methods_agree_on_the_sign": "no"}}, "r²SCAN+rVV10_stress": {"about": "The film's stress beyond its crystal's, as the mean of its two faces. It's positive where a face would shrink, and x is along the cell's first axis.", "surface_stress_N_per_m": {"xx": 2.38, "yy": 4.15, "xy": -0.34}}, "levels_eV": {"the_top's_vacuum_over_the_bottom's": {"r²SCAN+rVV10": 0.0, "r²SCAN": 0.0, "PBEsol": 0.0, "LDA": 0.0}, "about_the_edges": "Against the vacuum beside each face. The film's own edges are its last filled and first empty levels, wherever in the film they lie. The crystal's edges are those of the bulk, placed by the mean potential at the middle layers' cations, so they leave out surface states and confinement.", "the_film's_own_edges": {"r²SCAN+rVV10": {"top": {"ionisation_energy": 6.69, "electron_affinity": 2.87}, "bottom": {"ionisation_energy": 6.69, "electron_affinity": 2.87}, "gap": 3.82}, "one-shot HSE06": {"top": {"ionisation_energy": 7.59, "electron_affinity": 2.4}, "bottom": {"ionisation_energy": 7.59, "electron_affinity": 2.4}, "gap": 5.19}}, "the_crystal's_edges": {"r²SCAN+rVV10": {"top": {"ionisation_energy": 7.59, "electron_affinity": 3.03}, "bottom": {"ionisation_energy": 7.59, "electron_affinity": 3.03}, "gap": 4.56}, "one-shot HSE06": {"top": {"ionisation_energy": 8.32, "electron_affinity": 2.57}, "bottom": {"ionisation_energy": 8.32, "electron_affinity": 2.57}, "gap": 5.75}}, "change_in_the_crystal's_ionisation_energy_from_the_bare_film_as_the_faces'_mean": {"r²SCAN+rVV10": 0.23, "one-shot HSE06": 0.22, "methods_agree_on_the_sign": "yes"}, "a_triplet's_energy_over_this_state_in_r²SCAN+rVV10": "about 3.3. "}, "r²SCAN+rVV10_structure": {"about": "Coordinations are Hoppe's effective ones, with their weighted bond lengths. An anion's charge is Bader's, with its hydrogens'. A face's anions are those down to 1.2 Å under its outer layer of cations.", "space_group_within_0.05_A": "P-1", "its_cut_leaves_two_like_faces": true, "the_crystal": {"coordination": 6.8, "bond_A": 2.125, "bader_charge_e": 2.65, "anions": ["4 O on 3 cations at 2.08 Å, -1.30 e", "4 O on 4 cations at 2.19 Å, -1.35 e"]}, "layers_of_cations_from_the_top": {"coordination": [6.0, 6.7, 6.7, 6.7, 6.0], "bond_A": [2.117, 2.121, 2.122, 2.121, 2.117], "bader_charge_e": [2.63, 2.65, 2.65, 2.65, 2.63]}, "spacings_between_them_A": [2.805, 2.82, 2.82, 2.805], "their_changes_from_the_crystal's_percent": [-0.2, 0.4, 0.3, -0.2], "each_face's_anions_and_any_foreign_ones_inside": {"top": ["1 O on 2 cations at 1.98 Å, -1.23 e", "4 O on 3 cations at 2.13 Å, -1.31 e", "2 O on 4 cations at 2.19 Å, -1.34 e", "1 O of a peroxide on 1 cation at 2.13 Å, -0.65 e", "1 O of a peroxide on 2 cations at 2.14 Å, -0.74 e"], "bottom": ["1 O on 2 cations at 1.98 Å, -1.23 e", "4 O on 3 cations at 2.13 Å, -1.31 e", "2 O on 4 cations at 2.19 Å, -1.34 e", "1 O of a peroxide on 1 cation at 2.13 Å, -0.65 e", "1 O of a peroxide on 2 cations at 2.14 Å, -0.74 e"]}, "cell_A": [[7.262, 0.0, 0.0], [-3.105, 6.691, 0.0], [0.0, 0.0, 27.5]], "fractional_positions": {"O": "0.3300 0.2481 0.7452; 0.5126 0.9825 0.7376; 0.5472 0.7970 0.7366; 0.9771 0.3479 0.7350; 0.9479 0.8415 0.7247; 0.1799 0.6793 0.6867; 0.5805 0.5208 0.6817; 0.1133 0.1674 0.6690; 0.7496 0.2554 0.6636; 0.7049 0.9059 0.6433; 0.3439 0.0098 0.6361; 0.8956 0.6375 0.6274; 0.3004 0.4996 0.6227; 0.5330 0.3313 0.5830; 0.9357 0.1829 0.5768; 0.4823 0.8230 0.5691; 0.1330 0.9259 0.5603; 0.0598 0.5638 0.5426; 0.7109 0.6671 0.5344; 0.2573 0.3140 0.5248; 0.6582 0.1591 0.5183; 0.8985 0.9924 0.4816; 0.2995 0.8375 0.4752; 0.8458 0.4844 0.4656; 0.4969 0.5878 0.4574; 0.4236 0.2256 0.4396; 0.0744 0.3286 0.4309; 0.6210 0.9686 0.4232; 0.0237 0.8203 0.4170; 0.2563 0.6520 0.3773; 0.6611 0.5140 0.3726; 0.2128 0.1418 0.3639; 0.8519 0.2457 0.3567; 0.8072 0.8962 0.3364; 0.4434 0.9843 0.3310; 0.9763 0.6308 0.3183; 0.3767 0.4723 0.3133; 0.6088 0.3101 0.2753; 0.5796 0.8037 0.2650; 0.0094 0.3546 0.2634; 0.0441 0.1691 0.2624; 0.2267 0.9036 0.2548", "Hf": "0.2464 0.9973 0.7084; 0.8046 0.0421 0.7078; 0.2842 0.4494 0.7041; 0.8627 0.5302 0.6979; 0.6192 0.6384 0.6096; 0.1878 0.7164 0.6054; 0.6488 0.1162 0.5994; 0.2106 0.1889 0.5958; 0.9803 0.3045 0.5052; 0.5452 0.3771 0.5025; 0.0115 0.7745 0.4975; 0.5764 0.8471 0.4948; 0.3461 0.9627 0.4042; 0.9079 0.0354 0.4006; 0.3689 0.4352 0.3946; 0.9375 0.5132 0.3904; 0.6940 0.6214 0.3021; 0.2725 0.7023 0.2959; 0.7521 0.1095 0.2922; 0.3103 0.1544 0.2916"}}, "run_times": ["a crystal's r²SCAN+rVV10 relaxation in VASP, with steps from PET-MAD (12 atoms): 473 s on 16 vCPUs (AMD EPYC).", "a search of the faces with the learned potential PET-MAD, 5 runs (60 to 62 atoms): 140 to 276 s each on 16 vCPUs (AMD EPYC, Intel Xeon).", "a film's r²SCAN+rVV10 relaxation in VASP, with steps from PET-MAD, 5 runs (60 to 62 atoms): 664 to 1,034 s each on 16 vCPUs (AMD EPYC, Intel Xeon).", "relaxations with the learned potential PET-MAD, 2 runs (60 to 62 atoms): 32 to 54 s each on 8 vCPUs (AMD EPYC, Intel Xeon).", "a film's single points in VASP, in r²SCAN+rVV10, r²SCAN, PBEsol and the LDA, with Bader's charges by critic2, 2 runs (60 to 62 atoms): 888 to 1,512 s each on 16 vCPUs (AMD EPYC, Intel Xeon).", "a film's r²SCAN+rVV10 single point in VASP, as a triplet (62 atoms): 1,879 s on 16 vCPUs (Intel Xeon).", "a film's one-shot HSE06 single point in VASP, after one in r²SCAN+rVV10, 2 runs (60 to 62 atoms): 1,442 to 1,817 s each on 16 vCPUs (AMD EPYC).", "a crystal's single points in VASP, in r²SCAN+rVV10, r²SCAN, PBEsol and the LDA, with Bader's charges by critic2 (12 atoms): 330 s on 8 vCPUs (AMD EPYC).", "a crystal's one-shot HSE06 single point in VASP, after one in r²SCAN+rVV10, 2 runs (12 atoms): 135 to 345 s each on 8 vCPUs (AMD EPYC).", "a crystal's single points in VASP, in r²SCAN+rVV10, r²SCAN, PBEsol and the LDA, with Bader's charges by critic2 (12 atoms): 176 s on 16 vCPUs (AMD EPYC).", "a molecule's r²SCAN+rVV10 relaxation in VASP, with steps from PET-MAD, and its single points in the other functionals (2 atoms): 832 s on 16 vCPUs (AMD EPYC)."]}